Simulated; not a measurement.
{"formula": "Ba2MnTe3", "space_group": "Cmcm", "property": "band gap and magnetic moments under pressure", "method": {"name": "r²SCAN+rVV10, from cells of slightly less and more volume with the shape and atoms relaxed, at 0 K", "program": "dft", "known_error": "In our tests of r²SCAN on nine mostly stiff crystals without moments, the gap's dE/d ln V was on average 1.0 eV from the measured one and its dE/dP 7 meV per GPa, though a soft crystal's error per GPa can be many times that, and those tests say nothing of a magnet's slopes."}, "notes": ["The slopes leave out spin–orbit coupling, which can change them.", "The remaining notes are on the crystal's structure and ground state.", "Without a U, the gap in r²SCAN+rVV10 of a compound with moments on an open d shell can be several times too narrow.", "With spin–orbit coupling a gap in r²SCAN+rVV10 is usually too narrow, so it needn't be nearer the real one than the gap without.", "r²SCAN+rVV10 can choose the wrong magnetic order, or give one to a crystal that really has none."], "caution": "Some of these results are doubtful; see the notes after them.", "values": {"gap_slope_with_pressure_meV_per_GPa": -118, "gap_slope_with_log_volume_eV": 2.76, "least_direct_gap_slope_with_log_volume_eV": 1.75, "log_moment_slope_with_log_volume": 0.05, "hydrostatic_bulk_modulus_GPa": 23.4}, "structure": {"cell": {"a": 4.697, "b": 14.818, "c": 13.189}, "sites": [["Ba", "4a", 0, 0, 0], ["Ba", "4c", 0, 0.2514, 0.25], ["Mn", "4c", 0, 0.5385, 0.25], ["Te", "4c", 0, 0.9327, 0.25], ["Te", "8f", 0, 0.3495, 0.5876]], "relaxed_in": "r²SCAN+rVV10", "starting_structure": "a calculated one from the Open Quantum Materials Database"}, "ground_state": {"method": "r²SCAN+rVV10", "program": "dft", "energy_above_hull_meV_per_atom": 57, "band_gap_eV": 1.64, "band_gap_with_spin_orbit_eV": 1.46, "magnetic_order": "antiferromagnetic"}, "notes_on_the_results": {"notes": ["With 2% less and more volume (steps of 0.02 in ln V), and the shape and atoms relaxed, in the same magnetic order, the pressure changes by +0.50 and −0.44 GPa, which is a bulk modulus of 23.4 GPa. Each 1% of volume changes a by 0.18%, b by 0.40% and c by 0.42%.", "The r²SCAN+rVV10 gap changes by −57 meV when squeezed and by +53 meV when stretched, so dE/d ln V is 2.76 eV and dE/dP is −118.0 meV per GPa.", "The least direct gap changes by −36 meV when squeezed and by +34 meV when stretched, so its dE/d ln V is 1.75 eV and its dE/dP is −74.5 meV per GPa.", "The integral of the spin density's size, which is 0.83 μB per atom, changes by −0.10% when squeezed and by +0.08% when stretched, so d ln m/d ln V is 0.05.", "In this method a strain lowers the structure's energy, so it is mechanically unstable, and these results are for it with its symmetry kept.", "The remaining notes are on the crystal's structure and ground state.", "The crystal lies 57 meV per atom above another structure of this formula, a measured one (COD 7221357) in space group Pnma.", "The ground state's band edges weren't searched for again with spin–orbit coupling, so its gap with that may be too wide."]}, "run_times": {"this_property": ["r²SCAN+rVV10 relaxation in a fixed cell, 7 runs (24 atoms, 48 k-points, spin-polarised): from 34 s (2 steps) to 81 s (4 steps) on 16 vCPUs (AMD EPYC), summing to 7.5 min.", "r²SCAN+rVV10 single point with band energies, 3 runs (24 atoms, 48 k-points, bands at 23 k-points, spin-polarised): 34 to 55 s each on 16 vCPUs (AMD EPYC), summing to 2.4 min.", "Together these used 2.6 vCPU-hours."]}}